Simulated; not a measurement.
{"formula": "Er2Co3Si5", "space_group": "C2/c", "property": "orbital make-up of the electronic states", "method": {"name": "r²SCAN, with Löwdin's projections of the states", "program": "our DFT code", "known_error": "In our tests on 61 crystals, our DFT code and VASP agreed within 0.05 eV on a centre and 1 point on a share nine times in ten, but another choice of orbitals often changes a share by 10 to 60% of itself, and typically moves a centre by 0.1 eV, or by 0.3 for an early metal's d and 0.7 for a metal's p."}, "notes": ["Our DFT code projects the states on free atoms' orbitals, made orthogonal by Löwdin's method, and our own script averages over energy, so counts and shares are approximate.", "A shell's centre is the mean energy of the middle 80% of its filled states, over all its element's atoms, and its marks are the means around their 10% and 90% points. Its count includes its share of the bonds, so a formally empty shell has one too.", "Energies are from the Fermi level, and states are counted down to −12 eV, or −17 for Er 5d and Si 3p. A shell may have gaps between its marks, so its centre is a mean and needn't be a level. Weight in a distant band can pull a mark far out, and the centre too.", "Densities of states are of both spins, and are converged to about 5%, except beside narrow peaks and in dips. Those at the Fermi level are averaged over about 0.1 eV, so beside a steep edge they take in its tail.", "The rest of the states lies in shells that aren't named, such as most elements' outer s, or in no orbital, as between the atoms. Most metals' empty p shells aren't projected on, so their neighbours' counts and shares take in part of that weight.", "The d shell of Er is wide enough to take in part of the neighbours' states, so its weight in the filled states and at the Fermi level can be too high.", "The remaining notes are on the crystal's structure and ground state.", "Er is calculated as trivalent, with its 4f electrons held in the core, so their moment and levels are left out. Its PAW file is pslibrary's, regenerated with an added f projector that was set by agreement with VASP.", "r²SCAN can give a metal moments that are too large, or that the real one lacks, and can choose the wrong order."], "caution": "The crystal's structure or ground state is in some doubt; see the notes after the results.", "values": {"filled_shells": {"Er 5d": {"electrons_per_atom": 2.5, "centre_eV": -3.33, "lower_mark_eV": -8.6, "upper_mark_eV": -0.7}, "Co 3d": {"electrons_per_atom": 8.0, "centre_eV": -2.11, "lower_mark_eV": -4.0, "upper_mark_eV": -0.9}, "Si 3p": {"electrons_per_atom": 2.8, "centre_eV": -4.12, "lower_mark_eV": -8.4, "upper_mark_eV": -1.3}}, "states_at_the_fermi_level_per_eV_per_atom": 0.37, "mean_states_per_eV_per_atom_in_ranges_from_the_fermi_level": {"−1.5 to 0 eV": 0.71, "−0.3 to 0 eV": 0.36, "0 to 0.3 eV": 0.35, "0 to 1.5 eV": 0.32}, "shares_at_the_fermi_level_percent": {"Co 3d": 50, "Si 3p": 23, "Er 5d": 19, "the rest": 8}, "states_at_the_fermi_level_per_eV_per_atom_of_its_element": {"Er 5d": 0.36, "Co 3d": 0.62, "Si 3p": 0.17}}, "structure": {"cell": {"a": 10.621, "b": 11.304, "c": 5.443, "beta": 118.58}, "sites": [["Er", "8f", 0.2333, 0.1362, 0.2353], ["Co", "4e", 0, 0.5038, 0.25], ["Co", "8f", 0.099, 0.1384, 0.6273], ["Si", "4e", 0, 0.012, 0.25], ["Si", "4e", 0, 0.2698, 0.25], ["Si", "4e", 0, 0.7144, 0.25], ["Si", "8f", 0.163, 0.401, 0.1652]], "relaxed_in": "r²SCAN", "starting_structure": "a calculated one from the Materials Project"}, "ground_state": {"method": "r²SCAN", "program": "our DFT code", "energy_above_hull_meV_per_atom": 0, "magnetic_order_without_4f_moments": "ferromagnetic", "kind_of_order_is_decided_in_this_method": false}, "notes_on_the_results": {"notes": ["Within 1.5 eV of the Fermi level the density of states, per eV and atom and averaged over about 0.1 eV, is highest (1.38) at −1.45 eV. Within 1.5 eV of the Fermi level it is lowest (0.27) at +1.35 eV.", "The remaining notes are on the crystal's structure and ground state.", "The crystal's relaxation began in space group Ibam with 20 atoms in the primitive cell, and didn't keep that symmetry.", "The magnetic order is undecided, since an order that lay near or below parallel spins in rougher runs has no final run on this structure."]}, "run_times": {"this_property": ["Our DFT code, r²SCAN single point with density of states (40 atoms, 100 k-points, 567-point k-mesh for the density of states, spin-polarised): 15 min on 16 vCPUs (AMD EPYC)."]}}